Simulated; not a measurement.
{"formula": "YIrPdSi2", "space_group": "I-4m2", "property": "Mössbauer parameters", "of": {"nucleus": "193Ir"}, "method": {"name": "r²SCAN", "program": "dft", "known_error": "These runs use's own PAW data, which differ from the ground state's."}, "notes": ["Spin–orbit coupling is left out, which can move the gradients at and beside Ir. In our tests it moved some heavy elements' by next to nothing, and Bi's in Bi₂Se₃ by over half."], "values": {"sites": {"Ir": {"isomer_shift_mm_per_s": -0.12, "quadrupole_splitting_mm_per_s": -1.56, "Vzz_1e21_V_per_m2": -10.1, "asymmetry": 0, "Vzz_axis": "along c"}}}, "structure": {"cell": {"a": 4.08, "c": 9.979}, "sites": [["Y", "2a", 0, 0, 0], ["Ir", "2c", 0, 0.5, 0.25], ["Pd", "2d", 0, 0.5, 0.75], ["Si", "4e", 0, 0, 0.3814]], "relaxed_in": "r²SCAN", "starting_structure": "a calculated one from the Open Quantum Materials Database"}, "ground_state": {"method": "r²SCAN", "program": "dft", "energy_above_hull_meV_per_atom": 59, "magnetic_order": "none"}, "notes_on_the_results": {"notes": ["The parameters are for atoms at rest. Velocities are for the γ ray of 73 keV. The splitting has the sign of eQVzz, for the ground level's tabulated quadrupole moment Q of +751 mb (Stone, IAEA, INDC(NDS)-0833, 2021).", "By Löwdin's projections in the DFT code, Ir's d orbitals hold 8.15 electrons, and dxy + dx²−y² − (dxz + dyz)/2 − dz² is −0.07, with z along the axis of Vzz. These counts move charge from anions to cations, so they compare only between sites with like neighbours, and to about 0.03 electron. A positive imbalance makes Vzz more positive, but uneven p orbitals, which aren't counted, often outweigh it.", "The isomer shift is against Ir metal, from the density at the nucleus by a straight line that is fitted to the measured shifts of 7 sites. So few sites make the known error itself unsure, and five of them are complex ions, which we calculated in salts of our own choice."]}, "run_times": {"this_property": ["r²SCAN single point with electric field gradients (5 atoms, 4,800 k-points): 1.8 min on 4 vCPUs (Intel Xeon).", "r²SCAN single point with electric field gradients on a coarser k-mesh as a check (5 atoms, 2,304 k-points): 16 s on 4 vCPUs (Intel Xeon).", "r²SCAN single point (5 atoms, 1,125 k-points): 12 s on 4 vCPUs (AMD EPYC).", "Together these used 8.9 vCPU-minutes."]}}